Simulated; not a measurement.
{"formula": "Y4Ga3Si", "space_group": "Pmm2", "property": "magnetic moments under pressure", "method": {"name": "r²SCAN, from cells of slightly less and more volume with the shape and atoms relaxed, at 0 K", "program": "dft", "known_error": "In our tests of r²SCAN on three strongly magnetic metals, the net moment's fall with pressure was within 12% of the measured one in two of them, but three times too small in YFe₂, and in 29 crystals whose d ln m/d ln V was 1 or more, another meta-GGA found no magnetic order in half, and typically differed by a factor of two in the rest."}, "caution": "The crystal's structure or ground state is in some doubt; see the notes after the results.", "values": {"log_moment_slope_with_log_volume": 0.19, "hydrostatic_bulk_modulus_GPa": 76.8}, "structure": {"cell": {"a": 4.006, "b": 4.317, "c": 10.792}, "sites": [["Y", "1a", 0, 0, 0], ["Y", "1b", 0, 0.5, 0.5004], ["Y", "1c", 0.5, 0, 0.2781], ["Y", "1d", 0.5, 0.5, 0.782], ["Ga", "1a", 0, 0, 0.7156], ["Ga", "1b", 0, 0.5, 0.2125], ["Ga", "1c", 0.5, 0, 0.5656], ["Si", "1d", 0.5, 0.5, 0.0667]], "relaxed_in": "r²SCAN", "starting_structure": "a calculated one from the Alexandria database"}, "ground_state": {"method": "r²SCAN", "program": "dft", "energy_above_hull_meV_per_atom": 2, "magnetic_order": "ferromagnetic", "kind_of_order_is_decided_in_this_method": false}, "notes_on_the_results": {"notes": ["With 2% less and more volume (steps of 0.02 in ln V), and the shape and atoms relaxed, in the same magnetic order, the pressure changes by +1.60 and −1.47 GPa, which is a bulk modulus of 76.8 GPa. Each 1% of volume changes a by 0.33%, b by 0.35% and c by 0.32%.", "The integral of the spin density's size, which is 0.18 μB per atom, changes by −0.34% when squeezed and by +0.43% when stretched, so d ln m/d ln V is 0.19. The net moment changes by −0.004 and +0.005 μB per formula unit.", "The remaining notes are on the crystal's structure and ground state.", "The magnetic order is undecided, since the lowest states are too close to rank with confidence. DFT often gives a metal weak moments that the real one lacks, so this one's may not be real."]}, "run_times": {"this_property": ["r²SCAN relaxation in a fixed cell, 8 runs (8 atoms, 486 k-points, spin-polarised): from 18 s (2 steps) to 55 s (3 steps) on 16 vCPUs (AMD EPYC), summing to 4.7 min."]}}